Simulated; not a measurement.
{"formula": "CaNiIn5", "space_group": "P4/mmm", "property": "plasma frequency and Fermi velocity", "method": {"name": "r²SCAN", "program": "The DFT code and BoltzTraP2 26.3.1", "known_error": "In our tests on 28 metals, its plasma frequencies missed the measured ones by 13% in the median and were mostly too high, most of all in the magnets Fe and FeSn, at 1.7 and 2.6 times the measured."}, "notes": ["BoltzTraP2 interpolated the bands from 792 irreducible k-points. The sums over the Fermi surface are at 300 K, without spin–orbit coupling. The plasma frequency is Drude's, unscreened. All electrons are taken to have one mean free path λ, which isn't calculated. Correlations that make electrons heavier are left out."], "values": {"plasma_frequency_eV": 5.58, "rms_fermi_velocity_1e5_m_per_s": 8.84, "resistivity_times_mean_free_path_1e-16_ohm_m2": 14.7, "lowest_plasma_frequency_eV": 4.9, "highest_plasma_frequency_eV": 5.89, "resistivity_times_mean_free_path_along_best_axis_1e-16_ohm_m2": 13.5, "resistivity_times_mean_free_path_along_worst_axis_1e-16_ohm_m2": 18.1}, "structure": {"cell": {"a": 4.607, "c": 7.479}, "sites": [["Ca", "1a", 0, 0, 0], ["Ni", "1b", 0, 0, 0.5], ["In", "1c", 0.5, 0.5, 0], ["In", "4i", 0, 0.5, 0.3052]], "relaxed_in": "r²SCAN", "starting_structure": "a calculated one from the Alexandria database"}, "ground_state": {"method": "r²SCAN", "program": "dft", "energy_above_hull_meV_per_atom": 18, "magnetic_order": "none"}, "notes_on_the_results": {"notes": ["The plasma frequency is 5.89 eV in the ab plane and 4.90 along c, with a root mean square of 5.58. On their own k-mesh, these sums have 0.35 states per eV and atom at the Fermi level.", "The resistivity times λ is 13.5 × 10⁻¹⁶ Ω m² in the ab plane and 18.1 along c, with a harmonic mean of 14.7."]}, "run_times": {"this_property": ["r²SCAN single point with band energies, 2 runs (7 atoms, 294 k-points): 13 s (bands at 60 k-points) and 30 s (bands at 129 k-points) on 4 vCPUs (AMD EPYC).", "r²SCAN single point with band energies, 5 runs (7 atoms, 294 k-points): from 7 s (bands at 320 k-points) to 22 s (bands at 792 k-points) on 16 vCPUs (AMD EPYC), summing to 75 s.", "BoltzTraP2, band interpolation and Boltzmann transport, 4 runs (7 atoms, 5 bands): from 9 s (60 irreducible k-points) to 14 s (792 irreducible k-points) on 4 vCPUs (Intel Xeon), summing to 46 s.", "Together these used 26 vCPU-minutes."]}}